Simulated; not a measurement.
{"formula": "PaOTe", "space_group": "P4/nmm", "property": "plasma frequency and Fermi velocity", "method": {"name": "r²SCAN+rVV10", "program": "The DFT code and BoltzTraP2 26.3.1", "known_error": "In our tests on 28 metals, its plasma frequencies missed the measured ones by 13% in the median and were mostly too high, most of all in the magnets Fe and FeSn, at 1.7 and 2.6 times the measured."}, "notes": ["BoltzTraP2 interpolated the bands from 2400 irreducible k-points. The sums over the Fermi surface are at 300 K, without spin–orbit coupling. The plasma frequency is Drude's, unscreened. All electrons are taken to have one mean free path λ, which isn't calculated. Correlations that make electrons heavier are left out.", "In reality an actinide's 5f bands are much changed by spin–orbit coupling and by correlation, which are left out, so these figures are only a rough guide wherever those bands reach the Fermi level.", "These are the figures of the magnetic order that is given, and can change much with that order.", "The remaining notes are on the crystal's structure and ground state.", "Few compounds of Pa have been made, so a missing competing phase is likelier than usual.", "A partly filled 5f shell has several states in r²SCAN, and a calculation can end in one that is up to 0.1 eV per atom above the lowest, with another gap and another ranking of the magnetic orders. In our tests, r²SCAN's volumes for metals with moments on uranium, plutonium or americium ran from 6% too small to 15% too large.", "The ground state's moments on protactinium are the spins alone, without the orbital moments that spin–orbit coupling brings. The real moments on protactinium, and their order, may be quite different, and in many such metals they vanish.", "DFT can miss strong correlation in the 5f bands of protactinium, so the real states at the Fermi level may be quite different.", "Without a U, r²SCAN+rVV10 can turn an insulating oxide or halide with moments into a metal.", "r²SCAN+rVV10 can give a metal moments that are too large, or that the real one lacks, and can choose the wrong order."], "caution": "The crystal's structure or ground state is in some doubt; see the notes after the results.", "structure": {"origin_choice": 2, "cell": {"a": 3.928, "c": 8.478}, "sites": [["Pa", "2c", 0.25, 0.25, 0.1537], ["O", "2a", 0.75, 0.25, 0], ["Te", "2c", 0.25, 0.25, 0.6567]], "relaxed_in": "r²SCAN+rVV10", "starting_structure": "a calculated one from the Alexandria database"}, "values": {"plasma_frequency_eV": 1.04, "rms_fermi_velocity_1e5_m_per_s": 1.62, "resistivity_times_mean_free_path_1e-16_ohm_m2": 78.9, "lowest_plasma_frequency_eV": 0.85, "highest_plasma_frequency_eV": 1.12, "resistivity_times_mean_free_path_along_best_axis_1e-16_ohm_m2": 68.8, "resistivity_times_mean_free_path_along_worst_axis_1e-16_ohm_m2": 112, "spin_polarisation_of_current_percent": 68}, "ground_state": {"method": "r²SCAN+rVV10", "program": "dft", "energy_above_hull_meV_per_atom": 0, "magnetic_order": "ferromagnetic"}, "notes_on_the_results": {"notes": ["The plasma frequency is 1.12 eV in the ab plane and 0.85 along c, with a root mean square of 1.04.", "The resistivity times λ is 68.8 × 10⁻¹⁶ Ω m² in the ab plane and 112 along c, with a harmonic mean of 78.9.", "The mean plasma frequency is 0.95 eV for the majority spin and 0.41 eV for the minority spin, which add in squares. In these sums the two spins have 0.32 and 0.03 states per eV and atom, with root-mean-square velocities of 1.54 and 2.34 × 10⁵ m/s. With one relaxation time, the current's spin polarisation is 68%, in favour of the majority spin.", "The remaining notes are on the crystal's structure and ground state.", "Spin–orbit coupling takes the ground state's density of states at the Fermi level from 0.47 to 0.93 per eV per atom. So large a change may come from a sharp peak, and is then unreliable."]}, "run_times": {"this_property": ["r²SCAN+rVV10 single point with band energies, 10 runs (6 atoms, 768 k-points, spin-polarised): from 28 s (bands at 72 k-points) to 2.0 min (bands at 1,200 k-points) on 16 vCPUs (Intel Xeon), summing to 10 min.", "BoltzTraP2, band interpolation and Boltzmann transport, 5 runs (6 atoms): from 5 s (8 bands, 72 irreducible k-points) to 48 s (9 bands, 2,400 irreducible k-points) on 4 vCPUs (AMD EPYC), summing to 73 s.", "Together these used 2.7 vCPU-hours."]}}